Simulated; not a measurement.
{"formula": "KCaRhH6", "space_group": "F-43m", "property": "refractive index and optical absorption", "method": {"name": "r²SCAN by independent particles, moved to HSE06's gap, without excitons, local fields, phonons or spin–orbit coupling", "program": "dft", "known_error": "In our tests on 54 crystals with direct gaps over 1.2 eV, it missed the refractive index measured below the gap by 3% on average, while Abbe numbers were about a quarter too high, and absorption near the edge was often only half the measured."}, "notes": ["If this gap lies between the filled and the empty d levels of Rh, excitations within that shell can absorb light far below it.", "The onsets share the error of HSE06's gap. In our tests on 13 compounds of Ru, Rh or Os without moments, to which it gave under 2.3 eV, HSE06's gap was always wider than the measured one, by 0.35 eV on average.", "The remaining notes are on the crystal's structure and ground state.", "The gap in r²SCAN is typically 20 to 30% too narrow, by our tests."], "structure": {"cell": {"a": 7.51}, "sites": [["K", "4a", 0, 0, 0], ["Ca", "4b", 0.5, 0.5, 0.5], ["Rh", "4c", 0.25, 0.25, 0.25], ["H", "24g", 0.0291, 0.25, 0.25]], "relaxed_in": "r²SCAN", "starting_structure": "a calculated one, made by putting other elements into a structure from the Materials Project or the Crystallography Open Database and relaxing it with the learned potential PET-OMat"}, "values": {"refractive_index_at_long_wavelengths": 1.92, "electronic_permittivity": 3.67, "refractive_index_at_589_nm": 1.97, "abbe_number": 25, "onset_of_direct_absorption_at_1_per_μm_eV": 4.51, "onset_above_band_gap_eV": 0.24, "onset_of_direct_absorption_at_10_per_μm_eV": 5.01, "direct_absorption_at_589_nm_per_μm": 0, "efficiency_of_an_ideal_solar_cell_0.5_μm_thick_by_direct_absorption_percent": 0.0}, "ground_state": {"method": "r²SCAN", "program": "dft", "energy_above_hull_meV_per_atom": 0, "magnetic_order": "none"}, "notes_on_the_results": {"notes": ["Every transition is moved up by 1.10 eV, which makes the least direct gap 4.47 eV, as in HSE06. The band gap in HSE06 is 4.26 eV, and without phonons nothing is absorbed between the two.", "The transition across r²SCAN's least direct gap, at X, is weak: its Kane energy 2|p|²/m is 0.32 eV, as a mean over polarisations. That is summed over the 2 transitions within about 0.03 eV of the lowest. The first transition at that point whose mean Kane energy is 1 eV or more lies 0.51 eV higher.", "Up to 11 eV, the mean ε₂, smoothed by 0.1 eV, has peaks of 7.5 at 6.3 eV, 5.1 at 7.1 eV and 5.5 at 9.7 eV."]}, "run_times": {"this_property": ["HSE06 single point (9 atoms, 4×4×4 k-mesh): 7 s on 16 vCPUs (AMD EPYC).", "r²SCAN single point with independent-particle optics (9 atoms, 6×6×6 k-mesh, 56 bands, k·p interpolation between the k-points): 16 s on 4 vCPUs (AMD EPYC).", "r²SCAN single point with independent-particle optics (9 atoms, 6×6×6 k-mesh, 1 k-point for the optics, 25 empty bands): 7 s on 4 vCPUs (AMD EPYC).", "Together these used 3.4 vCPU-minutes."]}}